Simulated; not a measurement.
{"formula": "Mg2NbB6", "space_group": "P6/mmm", "property": "relaxed structure and formation energy", "method": {"name": "r²SCAN", "program": "dft", "known_error": "On alloys and other crystals with few anions or none in our tests, it missed measured formation enthalpies by 0.05 eV per atom and volumes by 1.5% on average. Its competing phases and elements may have used one too. Put on one zero, their energies agreed within 0.13 meV per atom in nine of ten, but about one magnetic run in fifty ended in another state."}, "notes": ["A learned potential took the relaxation's first steps, and DFT finished it. No distortion of lower symmetry was looked for, except any that an order of spins or orbitals brings, so the crystal may be unstable against one.", "The hull is built from a list of measured and predicted phases of these elements, in the same method. Most of those were relaxed by a learned potential and then loosely by DFT, which in a few left the potential's cell as it was.", "In our tests the cohesive energies of 22 transition metals missed by 0.4 eV per atom on average, and a compound carries its elements' errors in proportion.", "The states at the Fermi level are averaged over about 0.1 eV.", "The formation energy is relative to hcp Mg, bcc Nb and α-rhombohedral B.", "Our list of phases has no other structure of this formula, so none was compared."], "structure": {"cell": {"a": 5.339, "c": 3.39}, "sites": [["Mg", "2c", "1/3", "2/3", 0], ["Nb", "1a", 0, 0, 0], ["B", "6k", 0.3309, 0, 0.5]], "relaxed_in": "r²SCAN", "before_relaxation": {"source": "a guess, made by putting other elements into another crystal's structure, and relaxing or resizing it with learned potentials", "space_group": "P6/mmm", "cell": {"a": 5.335, "c": 3.39}, "sites": [["Mg", "2c", "1/3", "2/3", 0], ["Nb", "1a", 0, 0, 0], ["B", "6k", 0.3327, 0, 0.5]]}}, "values": {"formation_energy_eV_per_atom": -0.418, "energy_above_hull_meV_per_atom": 0, "cohesive_energy_eV_per_atom": 5.64, "band_gap_eV": 0.0, "states_at_fermi_level_per_eV_per_atom": 0.16, "unenhanced_sommerfeld_coefficient_mJ_per_K2_per_mol_of_atoms": 0.37, "density_g_per_cm3": 4.09, "volume_Å3_per_atom": 9.3, "magnetic_order": "none", "dimensions_of_bonding": 3, "is_polar": false, "nearest_neighbours_Å": {"B–B": 1.77, "Nb–B": 2.45, "Mg–B": 2.46}, "neighbours": {"Mg": "12 B at 2.46 Å", "Nb": "12 B at 2.45 Å", "B": "3 B (2 at 1.77 and 1 at 1.81 Å), 2 Nb at 2.45 Å and 4 Mg at 2.46 Å"}, "shortest_distances_of_other_pairs_Å": {"Mg–Mg": 3.08, "Mg–Nb": 3.08, "Nb–Nb": 3.39}, "lowest_mixture_of_other_formulas": [{"formula": "MgB2", "space_group": "P6/mmm", "share_of_atoms": 0.5, "formation_energy_eV_per_atom": -0.182, "structure_is_from": "the Materials Project"}, {"formula": "MgNb2B6", "space_group": "P6/mmm", "share_of_atoms": 0.5, "formation_energy_eV_per_atom": -0.63, "structure_is_from": "Alexandria"}], "energy_above_that_mixture_meV_per_atom": -12}, "notes_on_the_results": {"notes": ["The relaxed crystal is itself among the listed phases, one built by analogy with a form of Sc₂NbB₆.", "No lower state came from starting with parallel or opposed spins."]}, "run_times": {"relaxation_and_ground_state": ["The learned potential PET-MAD, first guess at the structure, which DFT may not use (9 atoms): 9 s on 4 vCPUs (Intel Xeon).", "r²SCAN single point, 9 runs: from 6 s (9 atoms, 539 k-points, light settings) to 16 s (18 atoms, 294 k-points, spin-polarised, light settings) on 4 vCPUs (AMD EPYC), summing to 76 s.", "r²SCAN single point, 2 runs (18 atoms, spin-polarised, light settings): 7 s (288 k-points) and 8 s (264 k-points) on 16 vCPUs (AMD EPYC).", "r²SCAN relaxation (9 atoms, 539 k-points, 6 steps): 8 s on 4 vCPUs (AMD EPYC).", "r²SCAN single point with band energies (9 atoms, 768 k-points, bands at 204 k-points): 15 s on 4 vCPUs (AMD EPYC).", "Together these used 11 vCPU-minutes."]}}